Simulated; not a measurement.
{"formula": "SrY2Si3O10", "space_group": "P-1", "property": "spin–orbit splittings at the band edges", "method": {"name": "r²SCAN with spin–orbit coupling", "program": "dft", "known_error": "In our tests on 11 semiconductors with no atom heavier than tellurium, r²SCAN's split-off energies were typically 5% under the measured ones (in Carrier and Wei, arXiv:cond-mat/0403409), while its gaps are usually too narrow, and its spin splittings have had only one test against measurement (Sakano et al., arXiv:1205.3005)."}, "notes": ["The bands, and so the gap, were made self-consistent with spin–orbit coupling, with no atom moved.", "The crystal has an inversion, which with time reversal keeps every level twofold, so no band's spins are split.", "Coordinates of k are in the reciprocal axes of the conventional cell.", "The remaining notes are on the crystal's structure and ground state.", "The gap in r²SCAN is typically 20 to 30% too narrow, by our tests."], "values": {"r²SCAN_gap_without_the_coupling_eV": 5.75, "r²SCAN_gap_with_the_coupling_eV": 5.75, "valence_top_at": "near k = (0.33, −0.46, 0)", "conduction_bottom_at": "Γ", "valence_spin_splitting_meV": 0, "valence_spin_splitting_coefficient_α_eV_Å": 0, "conduction_spin_splitting_meV": 0, "conduction_spin_splitting_coefficient_α_eV_Å": 0}, "structure": {"cell": {"a": 6.763, "b": 6.901, "c": 9.281, "alpha": 72.31, "beta": 86.39, "gamma": 88.05}, "sites": [["Sr", "2i", 0.0977, 0.4057, 0.3179], ["Y", "2i", 0.3406, 0.237, 0.6903], ["Y", "2i", 0.3609, 0.7458, 0.9927], ["Si", "2i", 0.1651, 0.8583, 0.3319], ["Si", "2i", 0.1726, 0.2272, 0.0412], ["Si", "2i", 0.3791, 0.755, 0.6273], ["O", "2i", 0.0303, 0.2781, 0.618], ["O", "2i", 0.0329, 0.7088, 0.0371], ["O", "2i", 0.1153, 0.0855, 0.2195], ["O", "2i", 0.2397, 0.8859, 0.4883], ["O", "2i", 0.2698, 0.5445, 0.7169], ["O", "2i", 0.3184, 0.3994, 0.0656], ["O", "2i", 0.3226, 0.1029, 0.9546], ["O", "2i", 0.3308, 0.7427, 0.2506], ["O", "2i", 0.3862, 0.8945, 0.7404], ["O", "2i", 0.4116, 0.2929, 0.4482]], "relaxed_in": "r²SCAN", "starting_structure": "a measured one from the Crystallography Open Database"}, "ground_state": {"method": "r²SCAN", "program": "dft", "energy_above_hull_meV_per_atom": 0, "magnetic_order": "none"}, "notes_on_the_results": {"notes": ["Without the coupling, neither edge is a threefold level that lies clear of the other bands, so no split-off energy is given."]}, "run_times": {"this_property": ["r²SCAN+SOC single point with band energies (32 atoms, 24 k-points, with a search for the band edges over many further k-points): 28 s on 16 vCPUs (AMD EPYC)."]}}